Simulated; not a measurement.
{"formula": "Bi5Ir2O12", "space_group": "C2/m", "property": "magnetic moments under pressure", "method": {"name": "r²SCAN, from cells of slightly less and more volume with the shape and atoms relaxed, at 0 K", "program": "The DFT code (and the DFT code for the ground state's spin–orbit coupling)", "known_error": "In our tests of r²SCAN on three strongly magnetic metals, the net moment's fall with pressure was within 12% of the measured one in two of them, but three times too small in YFe₂, and in 29 crystals whose d ln m/d ln V was 1 or more, another meta-GGA found no magnetic order in half, and typically differed by a factor of two in the rest."}, "notes": ["The values leave out spin–orbit coupling.", "The remaining notes are on the crystal's structure and ground state.", "Without a U, r²SCAN can turn an insulating oxide or halide with moments into a metal.", "r²SCAN can give a metal moments that are too large, or that the real one lacks, and can choose the wrong order."], "values": {"log_moment_slope_with_log_volume": null, "hydrostatic_bulk_modulus_GPa": 119}, "structure": {"cell": {"a": 12.684, "b": 6.152, "c": 7.361, "beta": 106.81}, "sites": [["Bi", "2a", 0, 0, 0], ["Bi", "4i", 0.3014, 0, 0.1448], ["Bi", "4i", 0.3042, 0, 0.6654], ["Ir", "4h", 0, 0.2477, 0.5], ["O", "4i", 0.0021, 0, 0.3296], ["O", "4i", 0.4967, 0, 0.675], ["O", "8j", 0.1533, 0.2459, 0.0842], ["O", "8j", 0.1617, 0.2646, 0.5853]], "relaxed_in": "r²SCAN", "starting_structure": "a calculated one from the Alexandria database"}, "ground_state": {"method": "r²SCAN", "program": "The DFT code, and the DFT code for spin–orbit coupling, in r²SCAN's locally collinear form", "energy_above_hull_meV_per_atom": 47, "magnetic_order": "antiferromagnetic"}, "notes_on_the_results": {"notes": ["With 2% less and more volume (steps of 0.02 in ln V), and the shape and atoms relaxed, in the same magnetic order, the pressure changes by +2.70 and −2.06 GPa, which is a bulk modulus of 119 GPa. Each 1% of volume changes a by 0.36%, b by 0.23% and c by 0.45%, and the angles too.", "The remaining notes are on the crystal's structure and ground state.", "Spin–orbit coupling takes the ground state's largest spin moment from 0.26 to 0.13 μB.", "The run with the coupling was started afresh, and also from larger moments. The starts ended within 0.1 meV per atom of each other, and the first is given.", "With spin–orbit coupling, Ir's spin density can point many ways within each atom, and r²SCAN has no unique form for that. The run with it takes the locally collinear form, which follows the spin's direction at each point. The gap and Ir's spin can depend strongly on that choice, and on the code. The projected form, which is the DFT code's default and takes only the spin along one axis, tends to give narrower gaps, and the multicollinear form wider ones. None is known to be the most accurate."]}, "run_times": {"this_property": ["r²SCAN relaxation in a fixed cell, 11 runs (38 atoms, 168 k-points, spin-polarised): from 3.2 min (5 steps) to 6.4 min (8 steps) on 16 vCPUs (AMD EPYC), summing to 53 min."]}}